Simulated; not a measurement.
{"formula": "LiPuO3", "space_group": "Pnma", "property": "magnetic ground state among collinear orders", "method": {"name": "r²SCAN", "program": "dft", "known_error": "On compounds of Ce, Yb and the actinides in our tests, it told rightly whether a magnet has a net moment or is an antiferromagnet in 29 of 41, and gave moments to 30 of 43 that have no magnetic order."}, "notes": ["The moments are spins alone, and a site's is that within a sphere whose radius is about 0.4 of its atom's shortest bond.", "A label such as O1 counts that element's sites, in the structure's order.", "The values with spin–orbit coupling rest on a further run, with no atom moved and the spins started along c. All the others leave it out. A small change in an actinide's spin doesn't show that the coupling matters little.", "A partly filled 5f shell has several states in r²SCAN, and a calculation can end in one that is up to 0.1 eV per atom above the lowest, with another gap and another ranking of the magnetic orders.", "The moments on plutonium are the spins alone, without the orbital moment, which opposes the spin and is usually as large or larger. The real moments on plutonium, and their order, may be quite different, or they may vanish.", "r²SCAN puts the filled 5f levels of plutonium too high and the empty ones too low, so the real gap may be much wider than r²SCAN's, as it was by 1.5 to 2 eV in our tests of three dioxides."], "caution": "Some of these results are doubtful; see the notes after them.", "structure": {"cell": {"a": 5.734, "b": 8.053, "c": 5.452}, "sites": [["Li", "4c", -0.0358, 0.25, 0.4898], ["Pu", "4a", 0, 0, 0], ["O", "4c", 0.4505, 0.25, 0.3703], ["O", "8d", 0.1923, 0.5692, 0.3374]], "relaxed_in": "r²SCAN", "starting_structure": "a calculated one from the Open Quantum Materials Database"}, "values": {"magnetic_order": "ferromagnetic", "kind_of_order_is_decided_in_this_method": true, "net_moment_μB_per_formula_unit": 3.0, "magnetisation_T": 0.56, "site_moments_μB": {"Pu": 2.75, "O1": -0.09, "O2": -0.09}, "with_spin_orbit": {"sizes_of_spin_moments_μB": {"Pu": 2.57}, "net_spin_moment_μB_per_formula_unit": 2.84}, "without_it_on_the_same_k_points": {"sizes_of_spin_moments_μB": {"Pu": 2.75}, "net_spin_moment_μB_per_formula_unit": 3.0}, "list_of_orders": [{"order": "parallel spins", "energy_meV_per_magnetic_atom": 0}, {"order": "spins opposed in 1/4 of the Pu–Pu pairs at 3.96 Å, none at 4.03 Å and half at 5.45 Å", "energy_meV_per_magnetic_atom": 9.6}, {"order": "spins opposed in none of the Pu–Pu pairs at 3.96 Å, half at 4.03 Å and none at 5.45 Å", "energy_meV_per_magnetic_atom": 13.3}, {"order": "spins opposed in half of the Pu–Pu pairs at 3.96 Å, none at 4.03 Å and all at 5.45 Å", "energy_meV_per_magnetic_atom": 17.7}, {"order": "spins opposed in all of the Pu–Pu pairs at 3.96 Å, none at 4.03 Å and none at 5.45 Å", "energy_meV_per_magnetic_atom": 34}]}, "ground_state": {"method": "r²SCAN", "program": "dft", "energy_above_hull_meV_per_atom": 92}, "notes_on_the_results": {"notes": ["By their coarse meshes of k-points, the list's energies can be several meV off.", "Another structure of this formula, one built by analogy with a form of LiUO₃, in space group R3c, lies 19 meV per atom below the crystal.", "This is the lowest state found from 18 collinear starts. The list's distances and energies, per Pu, are from rougher runs with fewer k-points, on the structure relaxed from parallel spins. With the two compared states relaxed and with the full k-points, the best other state of short period (spins opposed in half of the pairs at 3.96 Å, none at 4.03 Å and all at 5.45 Å) lies 17.2 meV per Pu higher. An order that turns over less often, as with two layers up and two down, or unevenly, as with one spin in four, lies closer to parallel spins, at +9.4 meV per Pu with the full k-points, but isn't counted as the best other state. At least one more order whose period is longer than the shortest in its direction lies closer too, and isn't counted either. The gap depends on the magnetic order: on the k-points of the final runs in r²SCAN, an order with opposed spins at +17.2 meV per Pu has a gap about 0.4 eV wider than the given order's. The list leaves out further states, from +18.6 up."]}}